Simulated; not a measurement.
{"fragment": "MoCp(CO)2(NO)", "formula": "MoC7H5NO3", "covered_by": "NH*, 16 in the cell, or 9.1 a nm²", "abbreviations": {"Cp": "cyclopentadienyl, C5H5"}, "face": "Mo(110)", "about": "Part of a network of reactions for the thermal atomic layer deposition of Mo on itself. The slab was cut from the crystal at rev-vdW-DF2's lattice (a = 3.149 Å), and is 6.7 Å thick, with its lowest 50% of atoms held. In rev-vdW-DF2's tests of this slab with Cl, CO and an adatom, a finer k-mesh than the energies' moved an energy of adsorption by up to 0.03 eV (1.5%), a wider cell (where the site was the same) by 0.02 eV (0.8%), and more held layers by 0.02 eV (0.9%), where the percentages are of those energies' mean size. ", "method": "Plane-wave PAW DFT in our DFT code. rev-vdW-DF2 made the structures and vibrations, from starts that learned potentials proposed, and r²SCAN+rVV10, optB88-vdW and RPBE are single points on those structures. optB88-vdW is close kin to rev-vdW-DF2, so their agreement shows little. RPBE has no dispersion, so it binds large fragments too weakly, to the slab and to each other. A star marks what is adsorbed. Energies are electronic, with no zero-point energy unless they say so. PET-MAD ran with D3 dispersion. The slab is Mo100, with its lowest 50 atoms held, in a cell of 1.75 nm² by 25 Å, with a dipole correction. Its k-mesh is 2×2 shifted for structures and 3×3 for energies, which are extrapolated from a Gaussian smearing of 0.2 eV. Each energy had a search for lower electronic states. rev-vdW-DF2's also tested for a magnet, and the other methods have spin only where it found one. In a bond or a structure the slab's atoms are marked (s) and the layer's (l), and z is from the slab's highest atom under the layer alone. Atoms count as bonded within 1.22 times the sum of their covalent radii plus 0.1 Å, and hollows of different stacking aren't told apart. Wavenumbers are with the slab held still, so by the reduced mass the stretch of a bond to one of its atoms is too low, by up to about half where that atom is much the lighter. The layer is held still too, so the stretch of a heavy atom's bond to one of its light atoms can be several times too low. The layer's copies are spectators, and whatever the equation names is added to them. Every structure has that same count, which stay whole on the slab but are arranged anew, and its energy is taken against the layer alone, as its own search arranged it, which needn't be the lowest way. What is added can squeeze the spectators into the rest of a small cell, which can cost more than on a wide face at this coverage. Only a metal atom that is added, bare or in a complex, may bond to spectators, and not if one of its ligands is their like. Any other bond to one counts as another species, and so as another step. Whether such a layer would form, or last at a process's temperature, isn't tested here.", "the_layer_alone_in_rev-vdW-DF2": {"copies_by_their_bonds": {"N to 3 Mo": 11, "N to 4 Mo": 5}}, "known_errors": ["Against 9 binding energies of H, O and small molecules on Ru, Rh and Ir, derived from measurements, the mean absolute error was 0.33 eV (29% of the mean size) in rev-vdW-DF2, 0.49 (43%) in r²SCAN+rVV10, 0.33 (29%) in optB88-vdW and 0.29 (25%) in RPBE. In rev-vdW-DF2, all of them were too strong. RPBE's error is mostly that of NH₃ and two alkanes, which it binds too weakly or not at all. In rev-vdW-DF2, 7 differences between them of over 0.2 eV (0.61 on average) were 25% off, and 100% had the right sign. So rev-vdW-DF2 missed our pass mark (0.2 eV and 25%, with differences under 50% off and 85% right in sign). Trends between faces are barely tested. No measured case had a halogen, a precursor or a large ligand, or was on Mo or a compound.", "In all 26 whole reactions that were checked against tabulated enthalpies (of metal halides, carbonyls and RuO₄), all four methods put the way from the gaseous precursor to the film too far uphill, by a mean 1.6 to 1.9 eV a molecule (47% to 57% of the mean size). Their spread doesn't show this error, and how it's shared among the steps is unknown.", "That check is of clean faces. Among spectators only two values were checked, water's binding among O on Ru and CO's barrier to burning among O on Rh (with 0.44 of a layer, against the measured 0.5), and the mean absolute error was 0.18 eV (20% of the mean size) in rev-vdW-DF2, 0.33 (37%) in r²SCAN+rVV10, 0.18 (21%) in optB88-vdW and 0.27 (30%) in RPBE. These are too few for a pass.", "A lower arrangement may exist. A fragment that is no step's reactant has seldom had such a start.", "Of 161 random states and tops on covered faces, a search twice as long from another seed found one lower by over 0.1 eV for 29 (18%), by 1.12 eV at most, and only a higher one for 25. It found one for 1 of the 2 that had none.", "In 14 random cases with no spin in the narrower cells, VASP's r²SCAN+rVV10 gave the saddles' heights over their two ends within 0.008 eV of this program's on average (1.0% of their mean size), and 0.04 eV at worst."], "search": "The learned potential PET-MAD relaxed 56 starts, and then 48 changes to the lowest. The starts brought the free molecule down onto the layer or into a hole in it, or took its poses from the clean face, so a lower form may lie behind a barrier. Another learned potential relaxed the lowest again. DFT relaxed 4 of the proposed structures.", "reaction": "MoCp(CO)2(NO)(g) → MoCp(CO)2(NO)*", "its_energy_eV": {"covered": {"rev-vdW-DF2": -5.18, "r²SCAN+rVV10": -5.93, "optB88-vdW": -5.0, "RPBE": -2.17, "range": "3.76 eV, 82% of their mean size (0.93 eV without RPBE)", "signs": "agree"}, "clean": {"rev-vdW-DF2": -6.14, "r²SCAN+rVV10": -6.77, "optB88-vdW": -5.96, "RPBE": -3.51}}, "rise_from_the_clean_face_eV": {"rev-vdW-DF2": 0.96, "r²SCAN+rVV10": 0.84, "optB88-vdW": 0.95, "RPBE": 1.34, "range": "0.50 eV, 49% of their mean size (0.12 eV without RPBE)", "signs": "agree"}, "entrance": "PET-MAD pressed the molecule through the layer onto the slab and lifted it off in several ways, and DFT relaxed only the highest point of the lowest one or two, with the height of its centre held and springs that keep its bonds from stretching far, which can raise it. A point whose layer then moved by over 0.8 Å is passed over, so the easiest way in may be lower. It lay 2.1 Å from the slab, and at -0.57 eV against the free molecule in rev-vdW-DF2. So no clear barrier over the gas was seen, but the potential may hide one further in.", "in_rev-vdW-DF2": {"bonded": "Mo to 3 Mo; C to 3 Mo (×2); O to 1 Mo; O to 2 Mo (×2); N to 2 Mo", "bonded_on_the_clean_face": "Mo to 3 Mo; C to 3 Mo (×2); O to 2 Mo (×2); O to 1 Mo; N to 3 Mo", "bonds_to_the_slab_Å": {"Mo1–Mo(s)": [2.76, 2.88, 3.12], "C12–Mo(s)": [2.25, 2.34, 2.41], "O13–Mo(s)": [2.11], "C14–Mo(s)": [2.13, 2.34, 2.39], "O15–Mo(s)": [2.18, 2.23], "N16–Mo(s)": [2.08, 2.1], "O17–Mo(s)": [2.16, 2.17]}, "own_bonds_Å": {"Mo1–C2": 2.38, "Mo1–C4": 2.36, "C2–C4": 1.43, "Mo1–C6": 2.34, "C4–C6": 1.42, "Mo1–C8": 2.37, "C6–C8": 1.43, "Mo1–C10": 2.38, "C2–C10": 1.42, "C8–C10": 1.42, "Mo1–C12": 1.98, "C12–O13": 1.29, "Mo1–C14": 2.01, "C14–O15": 1.36, "Mo1–N16": 2.08, "N16–O17": 1.44}, "bader_charge_e": -2.86, "bader_charges_e": {"Mo1": 1.36, "C2": -0.13, "C4": -0.12, "C6": -0.12, "C8": -0.13, "C10": -0.12, "C12": -0.05, "O13": -1.12, "C14": -0.24, "O15": -1.09, "N16": -0.7, "O17": -0.7}, "work_function_eV": {"the_layer_alone": 3.08, "with_it": 3.16}, "wavenumbers_cm-1": "47 64 81 137 145 152 175 261 275 298 305 320 329 336 362 373 414 423 452 480 500 520 590 596 609 671 771 784 786 812 823 826 877 889 1000 1002 1046 1054 1089 1111 1248 1275 1347 1351 1415 1419 3130 3134 3145 3148 3156", "to_the_nearest_spectators_Å": ["O17–N(l) 2.55", "O13–N(l) 2.57", "N16–N(l) 2.81"], "structure_Å": "Mo1 0.00 0.00 2.28; C2 -0.92 -0.66 4.37; H3 -1.86 -1.22 4.40; C4 0.38 -1.23 4.26; H5 0.60 -2.29 4.17; C6 1.32 -0.17 4.21; H7 2.40 -0.26 4.09; C8 0.60 1.06 4.30; H9 1.03 2.06 4.26; C10 -0.78 0.75 4.40; H11 -1.59 1.47 4.45; C12 -0.50 -1.77 1.55; O13 -0.60 -2.98 2.00; C14 1.77 0.21 1.35; O15 3.10 0.22 1.63; N16 -1.15 1.54 1.47; O17 -0.32 2.71 1.63; Mo(s) -1.73 -0.95 -0.14; Mo(s) 0.29 1.48 -0.03; Mo(s) 1.05 -1.10 -0.17; Mo(s) -0.70 -3.46 -0.06; Mo(s) 3.06 1.46 -0.15; Mo(s) 3.82 -1.08 -0.03; Mo(s) -2.58 1.71 -0.06; Mo(s) -0.66 4.08 -0.01; N(l) 0.91 4.89 1.13; N(l) -1.71 -5.02 0.91; N(l) -3.41 -0.03 0.91"}, "doubts": ["Some of these results are doubtful; see the notes after them."], "notes_on_the_results": {"doubts": ["In rev-vdW-DF2 2 of 4 starts of MoCp(CO)2(NO)* on the clean face didn't stay as they were. The lowest of those became MoCpN(CO)2* + O*, 3.82 eV below the given state, which may be short-lived.", "On PET-MAD 39 of 112 starts of MoCp(CO)2(NO)* on the clean face broke up, so it may split as it lands. Its state is only the lowest that stayed whole."]}, "run_times": ["a search for a fragment's layers with the learned potential PET-MAD (158 atoms): 1,638 s on 16 vCPUs (AMD EPYC).", "anneals by molecular dynamics, and relaxations with a learned potential, and not DFT (132 atoms): 91 s on one shared H100.", "relaxations with a learned potential, and not DFT, 2 runs (132 to 149 atoms): 2 s each on one shared H100.", "rev-vdW-DF2 relaxation of a slab in our DFT code, 9 runs (132 to 149 atoms): 108 to 1,329 s each on 16 vCPUs (AMD EPYC).", "rev-vdW-DF2 single point on a slab in our DFT code, with a search for lower electronic states, 4 runs (132 atoms): 90 to 723 s each on 16 vCPUs (AMD EPYC).", "a search for a fragment's poses with the learned potential PET-MAD (117 atoms): 1,291 s on 16 vCPUs (AMD EPYC).", "a search for a fragment's poses among spectators with the learned potential PET-MAD, 2 runs (149 atoms): 2,085 to 2,332 s each on 16 vCPUs (AMD EPYC).", "r²SCAN+rVV10 single point on a slab in our DFT code, with a search for lower electronic states, 4 runs (132 to 149 atoms): 490 to 580 s each on 16 vCPUs (AMD EPYC).", "optB88-vdW single point on a slab in our DFT code, with a search for lower electronic states, 4 runs (132 to 149 atoms): 148 to 196 s each on 16 vCPUs (AMD EPYC).", "RPBE single point on a slab in our DFT code, with a search for lower electronic states, 4 runs (132 to 149 atoms): 127 to 162 s each on 16 vCPUs (AMD EPYC).", "a run of our DFT code that needed more memory, 3 runs (132 to 149 atoms): 265 to 459 s each on 16 vCPUs (AMD EPYC).", "rev-vdW-DF2 single point on a slab in our DFT code, with a search for lower electronic states, 3 runs (132 to 149 atoms): 311 to 439 s each on 32 vCPUs (AMD EPYC).", "rev-vdW-DF2 force constants of an adsorbate by finite differences in our DFT code, 3 runs (149 atoms): 1,647 to 2,079 s each on 16 vCPUs (AMD EPYC).", "rev-vdW-DF2 relaxation with a molecule's height held in our DFT code, with the learned potential PET-MAD choosing the steps, 2 runs (149 atoms): 783 to 1,185 s each on 16 vCPUs (AMD EPYC)."]}